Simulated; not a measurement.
{"formula": "Rh5Ir4Zn", "space_group": "P4/mmm", "property": "Mössbauer parameters", "of": {"nucleus": "193Ir"}, "method": {"name": "r²SCAN", "program": "dft", "known_error": "These runs use's own PAW data, which differ from the ground state's."}, "notes": ["Spin–orbit coupling is left out, which can move the gradients at and beside Ir. In our tests it moved some heavy elements' by next to nothing, and Bi's in Bi₂Se₃ by over half."], "caution": "Some of these results are doubtful; see the notes after them.", "values": {"sites": {"Ir1": {"isomer_shift_mm_per_s": 0.43, "quadrupole_splitting_mm_per_s": 0.29, "Vzz_1e21_V_per_m2": 1.85, "asymmetry": 0, "Vzz_axis": "along c"}, "Ir2": {"isomer_shift_mm_per_s": 0.52, "quadrupole_splitting_mm_per_s": -0.16, "Vzz_1e21_V_per_m2": -1.01, "asymmetry": 0, "Vzz_axis": "along c"}}, "mean_isomer_shift_mm_per_s": 0.48}, "structure": {"cell": {"a": 2.707, "c": 18.915}, "sites": [["Rh", "1a", 0, 0, 0], ["Rh", "2g", 0, 0, 0.2022], ["Rh", "2g", 0, 0, 0.4016], ["Ir", "2h", 0.5, 0.5, 0.1008], ["Ir", "2h", 0.5, 0.5, 0.3035], ["Zn", "1d", 0.5, 0.5, 0.5]], "relaxed_in": "r²SCAN", "starting_structure": "a calculated one from the Alexandria database"}, "ground_state": {"method": "r²SCAN", "program": "dft", "energy_above_hull_meV_per_atom": 31, "magnetic_order": "none"}, "notes_on_the_results": {"notes": ["The parameters are for atoms at rest. Velocities are for the γ ray of 73 keV. The splitting has the sign of eQVzz, for the ground level's tabulated quadrupole moment Q of +751 mb (Stone, IAEA, INDC(NDS)-0833, 2021). A site's number counts its element's sites in the structure's order.", "At Ir2, a coarser mesh of k-points changes the quadrupole splitting by 0.04 mm/s.", "By Löwdin's projections in the DFT code, Ir1's d orbitals hold 7.85 electrons, and dxy + dx²−y² − (dxz + dyz)/2 − dz² is −0.03, with z along the axis of Vzz; Ir2's d orbitals hold 7.83 electrons, and dxy + dx²−y² − (dxz + dyz)/2 − dz² is −0.03, with z along the axis of Vzz. These counts move charge from anions to cations, so they compare only between sites with like neighbours, and to about 0.03 electron. A positive imbalance makes Vzz more positive, but uneven p orbitals, which aren't counted, often outweigh it.", "The isomer shift is against Ir metal, from the density at the nucleus by a straight line that is fitted to the measured shifts of 7 sites. So few sites make the known error itself unsure, and five of them are complex ions, which we calculated in salts of our own choice."]}, "run_times": {"this_property": ["r²SCAN single point with electric field gradients (10 atoms, 2,646 k-points): 47 s on 4 vCPUs (Intel Xeon).", "r²SCAN single point with electric field gradients on a coarser k-mesh as a check (10 atoms, 1,352 k-points): 97 s on 4 vCPUs (Intel Xeon).", "r²SCAN single point (10 atoms, 676 k-points): 61 s on 4 vCPUs (Intel Xeon).", "Together these used 14 vCPU-minutes."]}}